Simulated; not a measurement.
{"formula": "Ca(AsF6)F", "space_group": "P-1", "property": "refractive index and optical absorption", "method": {"name": "r²SCAN by independent particles, moved to HSE06's gap, without excitons, local fields, phonons or spin–orbit coupling", "program": "dft", "known_error": "In our tests on 54 crystals with direct gaps over 1.2 eV, it missed the refractive index measured below the gap by 3% on average, while Abbe numbers were about a quarter too high, and absorption near the edge was often only half the measured."}, "notes": ["The onsets rest on HSE06's gap, which is too narrow in such halides, and leave out excitons, which lower a real edge and so take back part of that error. In our tests on five, that gap lay from 1.5 eV under the measured edge of absorption to 0.3 above it.", "The remaining notes are on the crystal's structure and ground state.", "The gap of a halide in r²SCAN is typically 25 to 35% too narrow, by our tests."], "values": {"refractive_index_at_long_wavelengths": 1.45, "electronic_permittivity": 2.1, "refractive_index_at_589_nm": 1.46, "refractive_index_at_589_nm_by_polarisation": {"at 33° from b": 1.44, "at 29° from a": 1.46, "at 50° from c": 1.46}, "birefringence_at_long_wavelengths": 0.019, "birefringence_at_589_nm": 0.02, "abbe_number": 100, "onset_of_direct_absorption_at_1_per_μm_eV": 7.64, "onset_above_band_gap_eV": 0.25, "onset_of_direct_absorption_at_10_per_μm_eV": 8.85, "direct_absorption_at_589_nm_per_μm": 0, "efficiency_of_an_ideal_solar_cell_0.5_μm_thick_by_direct_absorption_percent": 0.0}, "structure": {"cell": {"a": 4.507, "b": 7.399, "c": 7.159, "alpha": 75.01, "beta": 85.72, "gamma": 78.1}, "sites": [["Ca", "2i", 0.2203, 0.1572, 0.3344], ["As", "2i", 0.3224, 0.3141, 0.8113], ["F", "2i", 0.057, 0.1927, 0.9435], ["F", "2i", 0.0772, 0.5324, 0.8036], ["F", "2i", 0.1729, 0.3059, 0.5955], ["F", "2i", 0.2663, 0.9025, 0.593], ["F", "2i", 0.4119, 0.5635, 0.3111], ["F", "2i", 0.4314, 0.9023, 0.1898], ["F", "2i", 0.4622, 0.3114, 0.0337]], "relaxed_in": "r²SCAN", "starting_structure": "a guess, made by putting other elements into another crystal's structure, and relaxing or resizing it with learned potentials"}, "ground_state": {"method": "r²SCAN", "program": "dft", "energy_above_hull_meV_per_atom": 4, "magnetic_order": "none"}, "notes_on_the_results": {"notes": ["Every transition is moved up by 1.52 eV, which makes the least direct gap 7.39 eV, as in HSE06. That is also its band gap.", "The transition across r²SCAN's least direct gap, at Γ, is forbidden or nearly so: its Kane energy 2|p|²/m is under 0.01 eV. The first transition at that point whose mean Kane energy is 1 eV or more lies 1.47 eV higher.", "Some polarisation reaches 1 per μm at 7.61 eV, and at 8.05 eV all of them do, a spread of 0.44 eV. The first polarisation lies at 14° from b and the last at 5° from a, 90° apart.", "Up to 14 eV, the mean ε₂, smoothed, has peaks of 0.97 at 9.6 eV, 0.65 at 11.5 eV and 3.3 at 13.6 eV."]}, "run_times": {"this_property": ["HSE06 single point with band energies (18 atoms, 24 k-points, bands at 5 k-points): 24 s on 16 vCPUs (AMD EPYC).", "r²SCAN single point with independent-particle optics, 2 runs (18 atoms, 80 k-points): 12 s (1 k-point for the optics, 46 empty bands) and 5.7 min (64 empty bands) on 16 vCPUs (AMD EPYC).", "Together these used 1.7 vCPU-hours."]}}